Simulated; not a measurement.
{"formula": "RbMo(SO4)2", "space_group": "P-3", "property": "effective masses", "method": {"name": "r²SCAN+U without spin–orbit coupling or phonons, as the bare bands' conductivity masses, averaged over each edge's carriers at 300 K", "program": "The DFT code and BoltzTraP2 26.3.1"}, "notes": ["A carrier's mass is the harmonic mean over directions.", "The distance to the next band is the least at one k-point, among the states within 0.1 eV of the edge.", "A density-of-states mass is that of one band with both spins which would hold as many carriers.", "The moments are held in their order, which a real crystal may have lost at 300 K. Another order, even of nearly the same energy, can halve or double a heavy mass.", "Values are capped at 50 mₑ. A heavier mass is only rough, and the interpolation's noise can make it far too light.", "These masses can depend strongly on the U, and with the same U two codes differed by a quarter in one of our tests. Real carriers in such a crystal may hop as small polarons, which are left out.", "Coordinates of k are in the reciprocal axes of the conventional cell.", "The remaining notes are on the crystal's structure and ground state.", "The gap in r²SCAN+U may be too narrow, but a U on Mo or W can also open a gap in a crystal that is really a metal.", "r²SCAN+U can choose the wrong magnetic order, or give one to a crystal that really has none."], "caution": "Some of these results are doubtful; see the notes after them.", "values": {"electron_mass_mₑ": 8.8, "electron_masses_by_direction_mₑ": {"in the ab plane": 6.0, "along c": "over 50"}, "electron_density_of_states_mass_mₑ": 10, "effective_density_of_conduction_states_at_300_K_per_cm3": 8.3e+20, "conduction_bottom_at": "M", "distance_to_the_next_conduction_band_of_its_spin_eV": 0.0, "distance_to_the_conduction_bottom_of_the_other_spin_eV": 0.17, "hole_mass_mₑ": 22, "hole_masses_by_direction_mₑ": {"in the ab plane": 17, "along c": "over 50"}, "hole_density_of_states_mass_mₑ": 17, "effective_density_of_valence_states_at_300_K_per_cm3": 1.7e+21, "valence_top_at": "near k = (0.53, −0.41, 0.42)", "distance_to_the_next_valence_band_of_its_spin_eV": 0.32, "distance_to_the_valence_top_of_the_other_spin_eV": 1.4}, "structure": {"cell": {"a": 4.916, "c": 8.477}, "sites": [["Rb", "1a", 0, 0, 0], ["Mo", "1b", 0, 0, 0.5], ["S", "2d", "1/3", "2/3", 0.2878], ["O", "2d", "1/3", "2/3", 0.1168], ["O", "6g", 0.0636, 0.3686, 0.3476]], "relaxed_in": "r²SCAN+U (U = 2.7 eV on Mo)", "starting_structure": "a calculated one from the Alexandria database"}, "ground_state": {"method": "r²SCAN+U", "program": "dft", "energy_above_hull_meV_per_atom": 0, "magnetic_order": "ferromagnetic", "kind_of_order_is_decided_in_this_method": false}, "notes_on_the_results": {"notes": ["Electrons, whose edge lies at M: 5.98 mₑ in the ab plane and 220 along c, with a harmonic mean of 8.85. Their density-of-states mass, that of one band with both spins which would hold as many carriers as all their valleys do, is 10.3 mₑ. At the edge's own wavevector, the next band of its spin lies 0.20 eV higher. Among the states within 0.1 eV of the edge, that vertical distance falls to zero. The other spin's edge lies about 0.17 eV higher.", "Holes, whose edge lies at a point near k = (0.53, −0.41, 0.42): 16.7 mₑ in the ab plane and 56 along c, with a harmonic mean of 21.8. Their density-of-states mass, that of one band with both spins which would hold as many carriers as all their valleys do, is 16.8 mₑ. At the edge's own wavevector, the next band of its spin lies 0.37 eV lower. Among the states within 0.1 eV of the edge, that vertical distance falls to about 0.32 eV. The other spin's edge lies about 1.40 eV lower.", "HSE06 puts the valence top at L, so the holes' masses may differ from these.", "The remaining notes are on the crystal's structure and ground state.", "The magnetic order is undecided, since the lowest states are too close to rank with confidence."], "on_the_method": {"known_error": "We have no test on magnets or on bands as narrow as its electrons' and holes', whose masses depend strongly on the functional and the U, and whose real carriers often hop as small polarons."}}, "run_times": {"this_property": ["r²SCAN+U single point with band energies, 5 runs (12 atoms, 288 k-points, spin-polarised): from 9 s (bands at 1 k-point) to 26 s (bands at 320 k-points) on 16 vCPUs (AMD EPYC), summing to 85 s.", "BoltzTraP2, band interpolation and Boltzmann transport (12 atoms, 8 bands, 314 irreducible k-points): 8 s on 4 vCPUs (AMD EPYC).", "Together these used 23 vCPU-minutes."]}}